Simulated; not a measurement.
{"material": "amorphous Zn₇₉Ga₂₁ oxide", "nominal_atomic_percent": {"Ga": 9.98, "O": 52.49, "Zn": 37.53}, "how_its_cells_were_made": "The learned potential PET-MAD-S 1.6 cooled 6 melts of about 100 atoms (starting temperature 2700 to 3100 K) at 59 to 68 K/ps, with its pressure corrected to DFT's, to 45% of their starting temperature, and then to 300 K in a few ps. VASP, in r²SCAN+rVV10 without spin, then relaxed each glass's atoms and volume at 0 K. Springs kept the hot anions from pairing. So fast a quench leaves more disorder than a real glass has, and the composition may really crystallise or unmix.", "cell": "Number 6 of 6. One cell's values scatter about the glass's.", "atoms_in_the_cell": {"Ga": 10, "O": 53, "Zn": 38}, "structure": {"method": "A learned potential's quench, last relaxed in r²SCAN+rVV10 by our DFT code.", "cubic_cell_side_angstrom": 10.833, "positions_angstrom": {"Ga": [[3.02, 7.84, 5.54], [9.32, 6.68, 5.76], [3.28, 4.95, 10.25], [10.26, 4.24, 9.0], [6.85, 7.12, 1.83], [2.69, 3.66, 2.13], [5.32, 8.48, 7.71], [4.33, 2.43, 10.16], [6.87, 4.54, 5.73], [7.55, 3.5, 8.51]], "O": [[4.3, 1.39, 0.78], [0.29, 10.07, 5.48], [2.57, 5.19, 1.07], [1.84, 0.25, 10.34], [6.23, 3.8, 7.27], [9.46, 10.7, 0.11], [0.42, 9.56, 2.47], [7.57, 1.74, 8.93], [10.8, 5.64, 9.98], [1.87, 3.91, 3.82], [10.39, 7.06, 7.22], [10.25, 2.74, 10.16], [2.9, 8.73, 3.95], [4.3, 3.24, 2.95], [4.78, 8.18, 5.97], [9.32, 7.98, 4.48], [7.37, 2.31, 1.07], [2.68, 3.24, 9.64], [7.55, 6.24, 5.87], [7.78, 4.79, 9.82], [5.02, 4.15, 10.35], [8.46, 7.97, 1.57], [4.09, 9.21, 8.98], [6.44, 10.28, 10.8], [10.05, 5.24, 4.84], [10.17, 10.25, 8.02], [0.79, 4.31, 7.63], [9.06, 3.98, 7.6], [4.83, 1.2, 5.52], [3.64, 3.92, 6.83], [3.02, 6.08, 8.85], [2.13, 8.15, 7.14], [5.88, 7.81, 3.21], [10.61, 2.13, 5.41], [1.84, 1.13, 7.63], [2.36, 0.83, 3.29], [7.63, 3.53, 4.36], [5.77, 6.76, 8.14], [5.32, 5.15, 4.84], [6.61, 9.8, 7.62], [7.11, 5.27, 2.15], [1.5, 2.48, 1.37], [9.99, 1.74, 2.77], [8.42, 8.08, 9.36], [10.22, 4.72, 2.08], [8.15, 0.33, 5.04], [0.86, 8.32, 9.95], [5.54, 0.1, 3.11], [2.28, 6.14, 5.37], [0.85, 6.93, 2.44], [4.63, 1.36, 8.68], [3.51, 9.3, 1.31], [5.96, 7.31, 0.24]], "Zn": [[6.84, 4.08, 0.52], [10.17, 7.31, 9.3], [1.53, 10.12, 4.06], [0.9, 5.63, 3.88], [7.06, 6.61, 9.57], [3.42, 4.51, 4.97], [8.09, 9.22, 0.15], [4.64, 5.32, 7.74], [0.2, 0.77, 6.74], [9.31, 9.78, 4.86], [0.56, 5.76, 0.93], [2.71, 0.38, 1.31], [0.92, 2.12, 3.75], [8.41, 9.57, 8.07], [2.53, 7.99, 9.13], [10.02, 7.97, 2.64], [8.77, 4.75, 3.24], [10.22, 0.12, 1.84], [10.38, 3.85, 6.15], [8.57, 1.56, 10.56], [6.33, 0.27, 4.95], [1.5, 6.09, 7.27], [5.88, 4.21, 3.16], [3.03, 0.08, 8.72], [8.86, 1.97, 4.37], [4.94, 8.96, 0.02], [6.11, 0.87, 1.4], [0.36, 8.86, 7.01], [6.26, 0.31, 9.03], [1.25, 2.06, 10.27], [4.85, 2.34, 6.97], [4.15, 1.43, 3.74], [10.36, 3.03, 1.33], [0.2, 10.12, 9.87], [2.03, 8.33, 1.98], [4.6, 9.23, 3.02], [6.03, 7.09, 4.94], [2.19, 2.98, 7.68]]}}, "density": {"method": "The volume that VASP's r²SCAN+rVV10 gave after the learned potential's quench.", "known_error": "It was 4% from the measured density (root mean square) in 45 oxide glasses and dense films.", "g_per_cm3": 5.26}, "thermal_conductivity": {"method": "Calculated by the harmonic theory of Allen and Feldman, in r²SCAN+rVV10 without spin, by our plane-wave PAW DFT code. That relaxed the cell's atoms again at its volume, to 0.003 eV/Å, and found its force constants by perturbation theory, at 500 eV and Γ. They were interpolated to 4×4×4 wavevectors, with the long-ranged forces of the Born charges. A mode's diffusivity sums its couplings to the others by the heat flux, and we gave that sum's delta function a Gaussian's standard deviation of 0.93 meV, which is four spacings of the lower half of the modes. The modes have Bose–Einstein statistics, and the structure is frozen at every temperature. Anharmonicity, the long free paths of sound waves, any electrons' heat and a film's interfaces are left out.", "known_error": "It usually reads low, and it failed its check on films. For about 55 bulk oxide glasses at room temperature, it gave a median 0.8 of the measured value, and 0.65 to 1.1 for eight in ten. About a quarter of those were measured as diffusivities, which we multiplied by our own heat capacities. For 19 oxide and nitride films the median was 0.8 too, but that range was 0.5 to 1.6, and it predicted the changes between one laboratory's films no better than assuming none. In–Zn and In–Ga–Zn oxides read 0.45 to 0.75, and no oxide of Hf or Zr could be checked. Other temperatures are nearly unchecked, and the cold values can be much lower still, as Si₃N₄'s was at 100 K.", "at_300_k_w_per_m_k": 0.72, "along_x_y_and_z_at_300_k_w_per_m_k": [0.781, 0.705, 0.673], "by_temperature_w_per_m_k": {"100 K": 0.461, "150 K": 0.57, "200 K": 0.64, "250 K": 0.687, "300 K": 0.72, "400 K": 0.759, "500 K": 0.78, "600 K": 0.793}}, "dielectric_response": {"method": "Perturbation theory in r²SCAN+rVV10 by our DFT code, on a shifted 2×2×2 mesh, with the ions' part from the harmonic modes at Γ. One soft mode can dominate that part in a cell.", "known_error": "These weren't themselves checked against measurements. In 356 oxide cells both constants were a median 2% above those of a method in VASP, whose static constant erred by about 25% against measured oxides. That one was 1.6 to 1.8 times too high for five of nine films with much La or Zr, and only 0.4 to 0.6 of the four highest measured constants, those of Nb₂O₅, SrTa₂O₆, LaLuO₃ and a bismuth borate.", "electronic_dielectric_constant": 3.96, "static_dielectric_constant": 12.5, "mean_born_charges_e": {"Ga": 2.74, "O": -1.99, "Zn": 2.06}}, "run_times": ["r²SCAN+rVV10 relaxation, perturbation theory with a field and Allen–Feldman sums in our DFT code (101 atoms): 600 s on 16 vCPUs (AMD EPYC)."]}